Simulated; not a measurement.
{"material": "amorphous SiO₂/largely crystalline HfO₂ with an oxide layer of Lu, at 3.6×10¹⁴ cations/cm²", "family": "thinner and thicker dipole layers between amorphous silica and largely crystalline hafnia", "design": {"dopant": "Lu", "codopant": null, "share": 50, "cations": 4}, "added_cations_1e14_per_cm2": {"Lu": 3.63}, "method": "Learned potentials made this structure. NEP89 quenched the two films, and PET-MAD relaxed them, and then, with every mass set to 25 u, melted the middle of the stack at 5000 K, held it at 3200 K for 4.5 ps, cooled it to 1400 K in 9 ps and then to 100 K, and relaxed it. r²SCAN at 500 eV (PAW, Γ point, dipole correction) then relaxed it for up to 12 steps, towards 0.12 eV/Å. Atoms tagged 0 stayed where the potentials put them, and those tagged 2 moved as one body. The undoped stacks' and crystalline oxides' values were calculated beforehand in the DFT code, with the same PAW files. A threshold shift is the vacuum step of a blank, which is the same stack with a layer of HfO₂, less this stack's. The blank's layer has as many cations as this one. What HSE06 adds to the blank is taken from a blank with eight. No cell was tested for whether bonds still join the silica to the hafnia.", "check_against_measurements": "At this dose the method failed its check. With La, Al and Y, mean shifts from the blank were 0.165 V off, where predicting no shift gives 0.166, though the three came out in the measured order. From the stack with no layer, which wasn't the check's zero, they were 0.05 V off. The measured values were interpolated or scaled from other doses, and the other elements and quantities are unchecked at this one. No measured shift was compared for Lu.", "limits": "There is no silicon channel, gate metal or fixed charge, and the layer was put at the interface by hand. The potentials have no explicit long-range electrostatics. PET-MAD's energies favour large dipoles more than r²SCAN's do, so it probably exaggerates differences between layers. The slab's free faces can set its gap. The melt's height is fixed by an assumed volume for each oxide, which the added thickness mostly repeats.", "note": "This is one small glass. Its step scatters from glass to glass by 0.6 to 1.2 V, depending on the layer, so only the mean of many is a prediction. A state's shares are as the DFT code divides it among the atoms, and another division would give other shares.", "zero_of_the_shifts": "The blank only adds HfO₂ to HfO₂, which should shift nothing, yet its vacuum step lies 0.21 ± 0.05 V from that of the stack with no layer, for an unknown cause. So the zero of these shifts is unsure by about that much, and those from the blank were mostly more negative than the measured ones. This layer's mean shift is negative from the blank and positive from the stack with no layer, so the calculation doesn't show which way it moves a threshold.", "threshold_shift_of_all_cells_V": {"mean": -0.047, "standard_error": 0.087, "cells": 128, "mean_from_the_stack_with_no_layer": 0.166}, "r2SCAN": {"vacuum_step_hafnia_less_silica_eV": -1.887, "slab_gap_eV": 4.087, "highest_filled_state_shares": {"O": 0.87, "Si": 0.03, "Hf": 0.0, "Lu": 0.1}, "lowest_empty_state_shares": {"O": 0.4, "Si": 0.0, "Hf": 0.58, "Lu": 0.02}, "threshold_shift_V": 1.373, "largest_force_left_eV_per_angstrom": 0.079, "dopants": {"Lu": {"effective_coordination_number": 5.12, "oxygen_bond_angstrom": 2.192, "share_of_its_oxygens_on_Si": 0.63, "share_of_its_oxygens_on_Hf": 0.53}}, "Si_O_Si_bridges": 39, "oxygens_on_one_Si": 18, "O_O_bonds": 0}, "structure_from_the_learned_potentials": {"cell_angstrom": [10.5, 10.5, 28.0], "elements": "O O O Si O O Si O O Si Si Si O O Si Si O Si O Si O Si Si Si O O Si O Si O O O Si Si O O Si O O Si O O Si O O O O O O O O O O Si O Si Si O O Si O O O O O O O O Si O O O O Hf Hf O O O O O O O O Hf Hf O O Hf O O O Hf O O O O Hf Hf O O O O Hf O Hf O O O Hf O Hf Hf O O O O O Hf Hf Hf O O O Hf Hf O O Hf O Hf O O O Hf O Hf O O O O Hf O Hf O Lu Lu Lu O O O O Lu O O", "tags": "0110111100111100010000100000110111010111101111010000110011100111100010102121122122212112121111111122221112222122121112211221221112222211211222111111111111", "positions_angstrom": [[9.99, 1.163, 5.389], [6.104, 0.137, 11.109], [8.638, 5.185, 13.781], [6.334, 0.602, 7.179], [7.306, 8.616, 10.034], [0.267, 3.638, 9.907], [9.538, 4.007, 10.885], [0.969, 0.333, 11.45], [8.33, 4.993, 7.882], [7.31, 4.896, 9.146], [1.136, 2.828, 8.805], [5.968, 7.753, 9.729], [9.019, 7.64, 13.148], [0.026, 7.884, 9.266], [10.016, 8.405, 7.77], [2.273, 7.023, 6.999], [2.165, 5.665, 6.101], [9.543, 6.176, 12.755], [5.89, 4.426, 8.465], [10.462, 2.546, 6.178], [2.137, 4.033, 8.171], [7.879, 7.685, 5.956], [1.838, 7.006, 12.664], [8.198, 4.75, 6.265], [9.816, 9.944, 7.269], [5.176, 10.099, 6.627], [4.969, 8.501, 6.849], [7.59, 0.715, 6.161], [6.634, 2.198, 14.019], [9.571, 5.62, 11.272], [8.616, 7.689, 7.393], [0.581, 6.079, 13.393], [1.142, 5.79, 18.147], [1.153, 9.684, 14.019], [2.608, 6.528, 8.524], [8.042, 3.93, 10.203], [9.007, 10.452, 5.944], [0.584, 4.424, 17.355], [1.785, 6.861, 11.044], [7.316, 10.234, 10.082], [3.563, 0.177, 11.004], [3.49, 7.952, 6.405], [6.935, 5.165, 13.641], [10.141, 10.306, 13.946], [8.659, 0.409, 10.503], [4.681, 9.527, 13.138], [8.546, 9.016, 5.192], [9.674, 3.112, 12.185], [6.987, 0.029, 8.544], [0.841, 7.789, 7.048], [8.214, 6.169, 5.422], [1.482, 3.083, 5.818], [6.667, 6.289, 9.74], [4.79, 9.8, 11.525], [6.249, 7.796, 6.111], [5.566, 3.624, 7.066], [1.655, 7.602, 9.588], [6.554, 3.648, 13.299], [1.951, 1.506, 9.337], [2.477, 4.132, 6.586], [10.492, 2.224, 7.761], [3.207, 6.648, 13.372], [4.957, 8.212, 10.999], [2.155, 9.175, 9.573], [8.385, 4.114, 16.977], [5.664, 2.043, 7.379], [4.088, 3.887, 6.438], [4.992, 8.235, 8.438], [2.077, 0.167, 10.328], [6.736, 4.058, 6.018], [1.435, 8.558, 12.91], [9.41, 3.754, 5.835], [3.583, 0.434, 20.794], [6.374, 9.39, 17.16], [2.17, 5.691, 21.279], [10.246, 2.201, 18.648], [8.025, 9.343, 15.626], [8.791, 2.192, 22.758], [8.793, 9.188, 22.76], [2.414, 5.33, 19.036], [1.055, 0.441, 20.994], [6.306, 3.942, 20.994], [0.733, 9.192, 22.806], [9.38, 8.151, 15.023], [10.087, 0.44, 22.386], [0.836, 8.73, 15.382], [10.262, 5.939, 19.036], [2.171, 9.191, 21.279], [6.428, 6.282, 12.659], [8.792, 5.692, 22.761], [1.478, 7.096, 17.315], [9.295, 3.98, 18.811], [7.737, 2.416, 19.122], [2.304, 9.427, 19.133], [7.744, 5.576, 19.065], [6.361, 5.684, 15.103], [4.234, 0.1, 14.951], [6.445, 2.267, 17.541], [8.834, 7.435, 20.801], [3.541, 9.188, 22.752], [8.835, 0.436, 20.803], [0.733, 2.192, 22.807], [9.202, 0.337, 18.727], [10.134, 8.9, 18.553], [1.312, 9.123, 17.448], [6.307, 0.443, 20.993], [3.582, 3.938, 20.796], [1.054, 3.941, 20.991], [4.834, 7.441, 22.381], [7.867, 1.267, 13.541], [7.423, 9.192, 21.286], [2.169, 2.192, 21.278], [7.752, 9.246, 19.126], [5.981, 2.191, 22.807], [5.249, 0.711, 16.732], [4.947, 2.071, 18.897], [2.353, 2.141, 19.107], [4.834, 0.44, 22.379], [10.087, 3.94, 22.385], [3.686, 3.682, 18.594], [0.005, 0.289, 17.055], [1.056, 7.44, 20.993], [6.308, 7.442, 20.995], [6.916, 5.527, 17.024], [4.834, 3.94, 22.38], [5.981, 5.69, 22.808], [2.6, 0.301, 16.95], [1.269, 2.08, 17.177], [6.95, 7.442, 17.503], [7.421, 2.192, 21.285], [3.54, 2.189, 22.749], [3.542, 5.692, 22.75], [0.734, 5.69, 22.805], [10.087, 7.44, 22.385], [2.352, 0.18, 14.297], [8.71, 7.447, 18.723], [3.584, 7.436, 20.794], [5.537, 4.234, 17.634], [5.086, 9.383, 18.617], [8.832, 3.939, 20.803], [7.422, 5.692, 21.287], [5.981, 9.193, 22.807], [3.809, 0.327, 18.674], [5.108, 8.837, 15.58], [9.957, 4.551, 15.507], [5.052, 7.475, 13.695], [8.915, 0.954, 15.43], [7.099, 2.448, 15.581], [5.172, 1.537, 14.027], [7.763, 0.606, 17.358], [9.165, 6.639, 16.314], [9.64, 1.034, 12.125], [10.479, 2.526, 15.594], [2.916, 3.198, 16.862]]}, "structure_after_r2SCAN": {"cell_angstrom": [10.5, 10.5, 28.0], "elements": "O O O Si O O Si O O Si Si Si O O Si Si O Si O Si O Si Si Si O O Si O Si O O O Si Si O O Si O O Si O O Si O O O O O O O O O O Si O Si Si O O Si O O O O O O O O Si O O O O Hf Hf O O O O O O O O Hf Hf O O Hf O O O Hf O O O O Hf Hf O O O O Hf O Hf O O O Hf O Hf Hf O O O O O Hf Hf Hf O O O Hf Hf O O Hf O Hf O O O Hf O Hf O O O O Hf O Hf O Lu Lu Lu O O O O Lu O O", "tags": "0110111100111100010000100000110111010111101111010000110011100111100010102121122122212112121111111122221112222122121112211221221112222211211222111111111111", "positions_angstrom": [[9.99, 1.163, 5.389], [6.321, 0.119, 11.14], [8.852, 5.278, 13.746], [6.334, 0.602, 7.179], [7.395, 8.585, 9.95], [0.291, 3.616, 9.89], [9.589, 4.04, 10.87], [1.225, 0.378, 11.552], [8.33, 4.993, 7.882], [7.31, 4.896, 9.146], [1.156, 2.814, 8.79], [6.018, 7.763, 9.697], [9.243, 7.743, 13.065], [0.057, 7.911, 9.272], [10.016, 8.405, 7.77], [2.273, 7.023, 6.999], [2.165, 5.665, 6.101], [9.72, 6.26, 12.695], [5.89, 4.426, 8.465], [10.462, 2.546, 6.178], [2.137, 4.033, 8.171], [7.879, 7.685, 5.956], [2.038, 7.044, 12.615], [8.198, 4.75, 6.265], [9.816, 9.944, 7.269], [5.176, 10.099, 6.627], [4.969, 8.501, 6.849], [7.59, 0.715, 6.161], [6.906, 2.263, 13.963], [9.714, 5.651, 11.237], [8.616, 7.689, 7.393], [0.757, 6.159, 13.376], [1.554, 5.891, 18.011], [1.458, 9.824, 13.862], [2.608, 6.528, 8.524], [8.078, 3.982, 10.228], [9.007, 10.452, 5.944], [1.002, 4.532, 17.21], [1.862, 6.855, 11.016], [7.456, 10.199, 10.033], [3.764, 0.224, 10.857], [3.49, 7.952, 6.405], [7.158, 5.226, 13.593], [10.404, 10.364, 13.858], [8.85, 0.322, 10.388], [4.808, 9.603, 13.101], [8.546, 9.016, 5.192], [9.743, 3.138, 12.165], [6.987, 0.029, 8.544], [0.841, 7.789, 7.048], [8.214, 6.169, 5.422], [1.482, 3.083, 5.818], [6.662, 6.283, 9.731], [4.944, 9.856, 11.492], [6.249, 7.796, 6.111], [5.566, 3.624, 7.066], [1.688, 7.619, 9.576], [6.806, 3.706, 13.227], [1.978, 1.496, 9.32], [2.477, 4.132, 6.586], [10.492, 2.224, 7.761], [3.408, 6.655, 13.309], [5.076, 8.251, 11.008], [2.206, 9.185, 9.601], [8.776, 4.243, 16.854], [5.664, 2.043, 7.379], [4.088, 3.887, 6.438], [4.992, 8.235, 8.438], [2.222, 0.188, 10.318], [6.736, 4.058, 6.018], [1.716, 8.616, 12.828], [9.41, 3.754, 5.835], [4.017, 0.542, 20.672], [6.749, 9.473, 17.049], [2.605, 5.798, 21.157], [10.647, 2.317, 18.525], [8.413, 9.436, 15.596], [9.226, 2.3, 22.637], [9.227, 9.296, 22.638], [2.82, 5.43, 18.911], [1.49, 0.549, 20.872], [6.741, 4.05, 20.872], [1.168, 9.299, 22.684], [9.746, 8.273, 14.911], [10.521, 0.548, 22.264], [1.202, 8.861, 15.262], [10.681, 6.044, 18.904], [2.606, 9.298, 21.157], [6.646, 6.342, 12.608], [9.226, 5.8, 22.639], [1.912, 7.196, 17.181], [9.698, 4.093, 18.681], [8.145, 2.546, 19.019], [2.71, 9.55, 18.999], [8.162, 5.682, 18.957], [6.603, 5.732, 15.056], [4.488, 0.194, 14.938], [6.834, 2.367, 17.465], [9.269, 7.543, 20.68], [3.976, 9.296, 22.63], [9.269, 0.544, 20.681], [1.167, 2.299, 22.685], [9.628, 0.428, 18.61], [10.551, 8.99, 18.41], [1.726, 9.217, 17.312], [6.742, 0.551, 20.872], [4.016, 4.046, 20.674], [1.488, 4.048, 20.869], [5.269, 7.548, 22.259], [8.105, 1.279, 13.491], [7.857, 9.3, 21.165], [2.604, 2.3, 21.156], [8.184, 9.348, 19.008], [6.415, 2.299, 22.685], [5.637, 0.796, 16.677], [5.346, 2.175, 18.815], [2.752, 2.237, 18.975], [5.268, 0.548, 22.257], [10.521, 4.048, 22.263], [4.088, 3.78, 18.47], [0.437, 0.407, 16.955], [1.491, 7.548, 20.871], [6.742, 7.55, 20.874], [7.288, 5.622, 16.933], [5.269, 4.048, 22.258], [6.416, 5.798, 22.686], [3.049, 0.36, 16.78], [1.657, 2.202, 17.047], [7.319, 7.536, 17.407], [7.856, 2.3, 21.164], [3.974, 2.297, 22.627], [3.976, 5.8, 22.629], [1.169, 5.797, 22.684], [10.521, 7.548, 22.263], [2.623, 0.342, 14.184], [9.119, 7.55, 18.583], [4.018, 7.544, 20.672], [5.927, 4.334, 17.574], [5.509, 9.477, 18.556], [9.266, 4.047, 20.681], [7.856, 5.799, 21.166], [6.416, 9.301, 22.685], [4.239, 0.42, 18.551], [5.421, 8.931, 15.512], [10.352, 4.685, 15.357], [5.252, 7.549, 13.613], [9.264, 1.079, 15.349], [7.434, 2.556, 15.496], [5.444, 1.611, 14.01], [8.169, 0.732, 17.278], [9.559, 6.77, 16.228], [9.789, 1.047, 12.019], [10.825, 2.644, 15.498], [3.33, 3.278, 16.736]]}, "run_times": ["melt and quench of 2 cells with the learned potential PET-MAD, 64 runs (154 atoms): 1,735 to 4,875 s each on 4 vCPUs (AMD EPYC, Intel Xeon).", "r²SCAN relaxation, 128 runs (154 atoms): 93 to 988 s each on 16 vCPUs (AMD EPYC, Intel Xeon).", "HSE06 single point, 4 runs (154 atoms): 385 to 633 s each on 16 vCPUs (AMD EPYC, Intel Xeon)."]}